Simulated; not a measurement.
{"formula": "Ba2SrAs", "space_group": "R3m", "property": "Bader charges", "method": {"name": "r²SCAN+rVV10, with Bader's analysis of the density", "program": "our DFT code", "known_error": "In our tests on over 100 crystals, our DFT code's and VASP's mean charges of an element differed by 0.01 e in the median, and by about 0.3 e at most, in perchlorates, where our DFT code's match a calculation with all the electrons."}, "notes": ["A Bader charge is not an oxidation state: in a salt it's usually smaller, and in an alloy it also counts how the atoms share the space.", "Our own script averages the atoms' charges, and gives any maximum of the density on a bond between two like atoms of a non-metal or metalloid to those atoms.", "Electrons between the atoms, as in an electride, count as an atom's unless the density has a maximum there."], "caution": "The crystal's structure or ground state is in some doubt; see the notes after the results.", "structure": {"cell": {"a": 4.648, "c": 34.087}, "sites": [["Ba", "3a", 0, 0, 0], ["Ba", "3a", 0, 0, 0.2299], ["Sr", "3a", 0, 0, 0.4498], ["As", "3a", 0, 0, 0.6147]], "relaxed_in": "r²SCAN+rVV10", "starting_structure": "a calculated one from the Alexandria database"}, "values": {"mean_charges_e": {"Ba": 1.16, "Sr": -0.47, "As": -1.85}, "mean_basin_volumes_Å3": {"Ba": 38.0, "Sr": 89.9, "As": 46.7}}, "ground_state": {"method": "r²SCAN+rVV10", "program": "our DFT code", "energy_above_hull_meV_per_atom": 82, "magnetic_order": "ferromagnetic"}, "notes_on_the_results": {"notes": ["The remaining notes are on the crystal's structure and ground state.", "DFT often gives a metal weak moments that the real one lacks, so this one's may not be real."]}, "run_times": {"this_property": ["Our DFT code, r²SCAN+rVV10 single point with Bader charges (4 atoms, 1,058 k-points, spin-polarised): 1.7 min on 16 vCPUs (Intel Xeon)."]}}